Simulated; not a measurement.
{"formula": "RbLiAmO3", "space_group": "Cmcm", "property": "band gap", "method": {"name": "HSE06, without phonons or spin–orbit coupling", "program": "our DFT code", "known_error": "We have no test on such magnets, and in our tests on four magnetic dioxides of actinides HSE06 missed the measured gap by 0.3 eV on average."}, "notes": ["The least direct gap is taken within one spin.", "With americium this gap may depend on the code: in our one test, of its diiodide, VASP's was 0.4 eV narrower than our DFT code's.", "HSE06 with spin–orbit coupling isn't set up here for magnets.", "Spin–orbit coupling, which is left out, splits a partly filled f shell, and may change this gap markedly.", "Coordinates of k are in the reciprocal axes of the conventional cell.", "The remaining notes are on the crystal's structure and ground state.", "Nearly all the compounds of Am from which the hull is built are copies of like elements' compounds, so a missing competing phase is likelier than usual.", "A partly filled 5f shell has several states in r²SCAN, and a calculation can end in one that is up to 0.1 eV per atom above the lowest, with another gap and another ranking of the magnetic orders. In our tests against measurement, r²SCAN bound trivalent americium too weakly, by about 0.8 eV for each Am atom, and tetravalent by 0.4. So it can make americium divalent where it really isn't.", "r²SCAN can give a metal moments that are too large, or that the real one lacks, and can choose the wrong order."], "caution": "Some of these results are doubtful; see the notes after them.", "structure": {"cell": {"a": 3.517, "b": 12.221, "c": 8.91}, "sites": [["Rb", "4c", 0, 0.2666, 0.25], ["Li", "4c", 0, 0.5424, 0.25], ["Am", "4a", 0, 0, 0], ["O", "4c", 0, 0.9662, 0.25], ["O", "8f", 0, 0.3948, 0.5541]], "relaxed_in": "r²SCAN", "starting_structure": "a guess, made by putting other elements into another crystal's structure, with its cell estimated from like compounds, by learned potentials and a fit to DFT's volumes"}, "values": {"band_gap_eV": 1.31, "gap_type": "indirect", "valence_top_at": "Γ", "conduction_bottom_at": "zone-boundary point k = (0.5, 0.5, 0)", "least_direct_gap_eV": 1.91, "least_direct_gap_at": "zone-boundary point k = (0, 1, 0)", "band_gap_with_spin_orbit_eV": null}, "ground_state": {"method": "r²SCAN", "program": "our DFT code", "energy_above_hull_meV_per_atom": 0, "band_gap_eV": 0.0, "band_gap_with_spin_orbit_eV": 0.0, "magnetic_order": "ferromagnetic", "kind_of_order_is_decided_in_this_method": false}, "notes_on_the_results": {"notes": ["Both edges belong to the majority spin.", "HSE06's state is the lower of two that were found with the d or f orbitals filled differently, by 2 meV per atom.", "The structure was relaxed as a metal's, since r²SCAN leaves it no gap.", "The remaining notes are on the crystal's structure and ground state.", "The ground state's moments on americium are the spins alone, without the orbital moments that spin–orbit coupling brings. The real moments on americium, and their order, may be quite different, or they may vanish.", "The magnetic order is undecided, since the lowest states are too close to rank with confidence.", "r²SCAN puts the filled 5f levels of americium too high and the empty ones too low, which can close a gap, and then makes its magnetic order unreliable. Such salts are usually insulators, so the real crystal may well have a gap."]}, "run_times": {"this_property": ["Our DFT code, HSE06 single point with band energies, 2 runs (12 atoms, 96 k-points, bands at 7 k-points, spin-polarised): 8.5 to 15 min each on 16 vCPUs (Intel Xeon).", "Our DFT code, PBEsol+U single point, 2 runs (12 atoms, 20 k-points, spin-polarised): 9 to 12 s each on 4 vCPUs (Intel Xeon).", "Our DFT code, PBEsol+U search for the lowest filling of the orbitals (12 atoms, 20 k-points, spin-polarised, light settings): 3.1 min on 4 vCPUs (Intel Xeon).", "Together these used 6.5 vCPU-hours."]}}